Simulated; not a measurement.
{"formula": "Ba2ZnMoN4", "space_group": "Pmmn", "property": "Bader charges", "method": {"name": "r²SCAN, with Bader's analysis of the density", "program": "our DFT code", "known_error": "In our tests on over 100 crystals, our DFT code's and VASP's mean charges of an element differed by 0.01 e in the median, and by about 0.3 e at most, in perchlorates, where our DFT code's match a calculation with all the electrons."}, "notes": ["A Bader charge is not an oxidation state: in a salt it's usually smaller, and in an alloy it also counts how the atoms share the space.", "Our own script averages the atoms' charges, and gives any maximum of the density on a bond between two like atoms of a non-metal or metalloid to those atoms.", "The remaining notes are on the crystal's structure and ground state.", "The gap in r²SCAN is typically 20 to 30% too narrow, by our tests."], "values": {"mean_charges_e": {"Ba": 1.44, "Zn": 1.07, "Mo": 2.12, "N": -1.51}, "mean_basin_volumes_Å3": {"Ba": 24.4, "Zn": 12.6, "Mo": 12.0, "N": 16.4}}, "structure": {"origin_choice": 2, "cell": {"a": 6, "b": 7.089, "c": 6.535}, "sites": [["Ba", "4e", 0.25, 0.5018, 0.2431], ["Zn", "2a", 0.25, 0.25, 0.6925], ["Mo", "2b", 0.25, 0.75, 0.6832], ["N", "4e", 0.25, 0.5206, 0.8311], ["N", "4f", 0.5054, 0.25, 0.4866]], "relaxed_in": "r²SCAN", "starting_structure": "a calculated one from the Alexandria database"}, "ground_state": {"method": "r²SCAN", "program": "our DFT code", "energy_above_hull_meV_per_atom": 23, "magnetic_order": "none"}, "run_times": {"this_property": ["Our DFT code, r²SCAN single point with Bader charges (16 atoms, 150 k-points): 27 s on 4 vCPUs (AMD EPYC)."]}}